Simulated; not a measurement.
{"formula": "TaNb5", "space_group": "Cmmm", "property": "electric field gradients and quadrupole couplings", "method": {"name": "r²SCAN", "program": "dft", "known_error": "In our tests on 74 crystals, 83 quadrupole couplings of various elements lay typically 10% from the measured ones, and within 25% four times in five, though small ones can be far off."}, "notes": ["The gradients are for atoms at rest. Vzz is the tensor's principal value of largest size. A coupling is the size of eQVzz/h, for the isotope's tabulated quadrupole moment Q (Stone, IAEA, INDC(NDS)-0833, 2021). A site's number counts its element's sites in the structure's order.", "Spin–orbit coupling is left out, which can move the gradients at and beside Ta. In our tests it moved some heavy elements' by next to nothing, and Bi's in Bi₂Se₃ by over half."], "caution": "Some of these results are doubtful; see the notes after them.", "values": {"sites": {"Ta": {"Vzz_1e21_V_per_m2": -0.53, "asymmetry": 0.84, "isotope": "181Ta", "quadrupole_coupling_size_MHz": 40.8, "highest_NQR_line_MHz": 8.09}, "Nb1": {"Vzz_1e21_V_per_m2": 0.59, "asymmetry": 0.99, "isotope": "93Nb", "quadrupole_coupling_size_MHz": 4.6, "highest_NQR_line_MHz": 0.702}, "Nb2": {"Vzz_1e21_V_per_m2": 1.04, "asymmetry": 0.55, "Vzz_axis": "along c", "isotope": "93Nb", "quadrupole_coupling_size_MHz": 8.09, "highest_NQR_line_MHz": 1.31}, "Nb3": {"Vzz_1e21_V_per_m2": 0.22, "asymmetry": 0.75, "Vzz_axis": "along a", "isotope": "93Nb", "quadrupole_coupling_size_MHz": 1.68, "highest_NQR_line_MHz": 0.267}}}, "structure": {"cell": {"a": 4.693, "b": 9.914, "c": 4.649}, "sites": [["Ta", "2a", 0, 0, 0], ["Nb", "2c", 0.5, 0, 0.5], ["Nb", "4i", 0, 0.3318, 0], ["Nb", "4j", 0, 0.1667, 0.5]], "relaxed_in": "r²SCAN", "starting_structure": "a calculated one from the Alexandria database"}, "ground_state": {"method": "r²SCAN", "program": "dft", "energy_above_hull_meV_per_atom": 3, "magnetic_order": "none"}, "notes_on_the_results": {"notes": ["At Nb1, a coarser mesh of k-points changes the gradient by 12%.", "At Nb3, a coarser mesh of k-points changes the gradient by 23%.", "By Löwdin's projections, Nb1's d orbitals hold 4.33 electrons, and dxy + dx²−y² − (dxz + dyz)/2 − dz² is −0.02, with z along the axis of Vzz; Nb2's d orbitals hold 4.37 electrons, and dxy + dx²−y² − (dxz + dyz)/2 − dz² is 0.00, with z along the axis of Vzz; Nb3's d orbitals hold 4.37 electrons, and dxy + dx²−y² − (dxz + dyz)/2 − dz² is +0.03, with z along the axis of Vzz. These counts move charge from anions to cations, so they compare only between sites with like neighbours, and to about 0.03 electron. A positive imbalance makes Vzz more positive, but uneven p orbitals, which aren't counted, often outweigh it.", "At Ta, a coarser mesh of k-points may change the gradient by up to a quarter, or by 0.04 × 10²¹ V/m² where it is small.", "Where the asymmetry is near 1, Vzz's sign and axis say little."]}, "run_times": {"this_property": ["r²SCAN single point with electric field gradients (6 atoms, 3,744 k-points): 17 s on 16 vCPUs (AMD EPYC).", "r²SCAN single point with electric field gradients (6 atoms, 1,800 k-points): 29 s on 4 vCPUs (AMD EPYC).", "r²SCAN single point (6 atoms, 864 k-points): 23 s on 4 vCPUs (AMD EPYC).", "Together these used 8.0 vCPU-minutes."]}}